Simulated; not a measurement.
{"formula": "Ba4GdTc3O12", "space_group": "C2/m", "property": "Mössbauer parameters", "of": {"nucleus": "155Gd"}, "method": {"name": "r²SCAN", "program": "dft", "known_error": "In our tests its isomer shifts missed 17 measured ones by 0.02 mm/s on average, of a range of 0.7."}, "notes": ["The parameters are for atoms at rest. Velocities are for the γ ray of 86.5 keV. The coupling is eQVzz, for the ground level's tabulated quadrupole moment Q of +1270 mb (Stone, IAEA, INDC(NDS)-0833, 2021).", "The isomer shift is against a source in SmPd₃, from the density at the nucleus by a straight line that is fitted to the measured shifts of 17 sites. Thirteen of those sites are in closely related silicides, and none is in an oxide. In our tests on three metals, Vzz was 0.4 to 1.6 times the measured one.", "Spin–orbit coupling is left out, which can move the gradients at and beside Gd. In our tests it moved some heavy elements' by next to nothing, and Bi's in Bi₂Se₃ by over half.", "The gradients are those of the magnetic state, whose order, uneven filling of the orbitals or slight distortion can give a site a gradient or an asymmetry that the structure's symmetry forbids.", "The remaining notes are on the crystal's structure and ground state.", "Without a U, r²SCAN can turn an insulating oxide or halide with moments into a metal.", "r²SCAN can give a metal moments that are too large, or that the real one lacks, and can choose the wrong order."], "caution": "The crystal's structure or ground state is in some doubt; see the notes after the results.", "structure": {"cell": {"a": 10.338, "b": 5.925, "c": 10.248, "beta": 107.74}, "sites": [["Ba", "4i", 0.1327, 0, 0.3958], ["Ba", "4i", 0.2852, 0, 0.8458], ["Gd", "2a", 0, 0, 0], ["Tc", "2d", 0, 0.5, 0.5], ["Tc", "4i", 0.4042, 0, 0.2381], ["O", "4i", 0.2098, 0, 0.1488], ["O", "4i", 0.3933, 0, 0.6359], ["O", "8j", 0.0622, 0.2664, 0.8746], ["O", "8j", 0.1225, 0.2678, 0.6218]], "relaxed_in": "r²SCAN", "starting_structure": "a guess, made by putting other elements into another crystal's structure, and relaxing or resizing it with learned potentials"}, "values": {"sites": {"Gd": {"isomer_shift_mm_per_s": 0.46, "quadrupole_coupling_mm_per_s": -1.31, "Vzz_1e21_V_per_m2": -2.98, "asymmetry": 0.6, "Vzz_axis": "towards a neighbouring O"}}}, "ground_state": {"method": "r²SCAN", "program": "dft", "energy_above_hull_meV_per_atom": 24, "magnetic_order": "antiferromagnetic", "kind_of_order_is_decided_in_this_method": false}, "notes_on_the_results": {"notes": ["No hyperfine field is given, since in our tests at Eu and Gd its contact part was 3 to 8 times the whole measured field.", "The remaining notes are on the crystal's structure and ground state.", "The crystal's relaxation began in space group R-3m with 20 atoms in the primitive cell, and didn't keep that symmetry.", "The magnetic order is undecided, since the lowest states are too close to rank with confidence.", "The magnetic order is in doubt, since the runs that ranked the orders may have filled the orbitals differently.", "The ground state's Fermi level lies about 0.3 eV below a gap of about 0.7 eV, with 2 holes between them for every 40 atoms."]}, "run_times": {"this_property": ["r²SCAN single point with electric field gradients, 2 runs (40 atoms, spin-polarised): 5.8 min (96 k-points) and 12 min (180 k-points) on 16 vCPUs (Intel Xeon)."]}}